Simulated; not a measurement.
{"formula": "ZnBeSe2", "space_group": "Pmn2_1", "property": "dielectric response", "method": {"name": "r²SCAN perturbation theory, at 0 K", "program": "dft", "known_error": "In our tests against measurements, in r²SCAN, electronic permittivities of main-group and closed-shell compounds were typically 4% too high (65 crystals), and static ones under 20 were 4% off (85, mostly measured at room temperature)."}, "notes": ["The indices and the reflectance, at normal incidence, hold well below the gap and above the vibrations, and the polarisability is by Clausius and Mossotti's relation. A single permittivity is a mean over directions, and the single index and the reflectance follow from the mean electronic permittivity. The principal indices are listed lowest first, and the birefringence is their spread.", "Tensors have x along a and y in the plane of a and b, and a Born tensor is that of the atom at its site's listed position, with a row for each direction of the field. An element's sites are numbered in the structure's order.", "The listed frequencies are harmonic, at Γ and transverse, with each degenerate set given once. Stability away from Γ wasn't calculated.", "The static permittivity is for a cell that keeps its shape, so it leaves out any part from a piezoelectric strain.", "The remaining notes are on the crystal's structure and ground state.", "The gap in r²SCAN is typically 20 to 30% too narrow, by our tests."], "caution": "Some of these results are doubtful; see the notes after them.", "values": {"static_permittivity": 8.6, "electronic_permittivity": 5.99, "ionic_permittivity": 2.61, "refractive_index": 2.45, "principal_refractive_indices": [2.433, 2.439, 2.468], "birefringence": 0.035, "reflectance_below_the_gap": 0.176, "electronic_polarisability_Å3_per_formula_unit": 11.8, "static_permittivity_tensor": [[8.63, 0, 0], [0, 8.69, 0], [0, 0, 8.47]], "electronic_permittivity_tensor": [[5.92, 0, 0], [0, 6.09, 0], [0, 0, 5.95]], "born_charges_e": [{"site": "Zn", "mean": 1.97, "tensor": [[1.93, 0, 0], [0, 2.02, 0.06], [0, -0.11, 1.98]]}, {"site": "Be", "mean": 1.73, "tensor": [[1.75, 0, 0], [0, 1.72, -0.01], [0, 0.16, 1.71]]}, {"site": "Se1", "mean": -1.82, "tensor": [[-1.89, 0, 0], [0, -1.73, 0.08], [0, 0.09, -1.85]]}, {"site": "Se2", "mean": -1.88, "tensor": [[-1.79, 0, 0], [0, -2.02, -0.12], [0, -0.11, -1.84]]}], "infrared_active_frequencies_cm-1": [86, 90, 116, 134, 166, 174, 207, 215, 216, 218, 229, 232, 429, 448, 484, 494, 535], "permittivity_that_each_adds": [0.11, 0.02, 0.07, 0.11, 0.09, 0.03, 0.04, 0.0, 0.35, 0.32, 0.33, 0.01, 0.45, 0.16, 0.33, 0.18, 0.01], "other_optical_frequencies_cm-1": [69, 126, 220, 392], "highest_polar_longitudinal_frequency_cm-1": 538}, "structure": {"cell": {"a": 3.816, "b": 7.675, "c": 5.412}, "sites": [["Zn", "2a", 0, 0.1361, 0], ["Be", "2a", 0, 0.6157, 0.0029], ["Se", "2a", 0, 0.3917, 0.2704], ["Se", "2a", 0, 0.8602, 0.2243]], "relaxed_in": "r²SCAN", "starting_structure": "a calculated one from the Alexandria database"}, "ground_state": {"method": "r²SCAN", "program": "dft", "energy_above_hull_meV_per_atom": 20, "magnetic_order": "none"}, "notes_on_the_results": {"notes": ["The k-mesh may be coarse for the vibrations. It wasn't refined further, since a small error in their forces would change the static permittivity by under 4%.", "Of the 2.61 that the ions add to the mean permittivity, 0.45 comes from the vibration at 429 cm⁻¹ (kinetic energy 91% Be), 0.35 from that at 216 cm⁻¹ (51% Se and 49% Zn) and 0.33 from that at 229 cm⁻¹ (60% Se and 40% Zn). The lowest vibration that adds 0.1 or more is at 86 cm⁻¹ (72% Se and 23% Zn), and adds 0.11. The polar vibrations' mean frequency, weighted by what each adds and taken over inverse squares, is 210 cm⁻¹.", "The lowest optical vibration's kinetic energy is 54% Zn and 46% Se, and the highest one's 98% Be."]}, "run_times": {"this_property": ["r²SCAN DFPT Γ-point phonons, permittivity and Born charges with their ground state (8 atoms, 96 k-points, further k-points of its own for the field's response): 28 s on 16 vCPUs (AMD EPYC)."]}}